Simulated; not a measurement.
{"formula": "Cd5Ga2Se8", "space_group": "I-4m2", "property": "effective masses", "method": {"name": "r²SCAN+rVV10 without spin–orbit coupling or phonons, as the bare bands' conductivity masses, averaged over each edge's carriers at 300 K", "program": "The DFT code and BoltzTraP2 26.3.1", "known_error": "In our tests against HSE06 with spin–orbit coupling, r²SCAN's mean masses were 8% off for the electrons of 12 semiconductors and 13% off for the holes of nine, which were mostly too light."}, "notes": ["A carrier's mass is the harmonic mean over directions.", "The distance to the next band is the least at one k-point, among the states within 0.1 eV of the edge.", "Coordinates of k are in the reciprocal axes of the conventional cell.", "The remaining notes are on the crystal's structure and ground state.", "The gap in r²SCAN+rVV10 is typically 20 to 30% too narrow, by our tests."], "values": {"electron_mass_mₑ": 0.14, "electron_masses_by_direction_mₑ": {"in the ab plane": 0.13, "along c": 0.15}, "electron_density_of_states_mass_mₑ": 0.13, "effective_density_of_conduction_states_at_300_K_per_cm3": 1.2e+18, "conduction_bottom_at": "Γ", "distance_to_the_next_conduction_band_eV": 0.5, "hole_mass_mₑ": 0.92, "hole_masses_by_direction_mₑ": {"in the ab plane": 0.92, "along c": 0.91}, "hole_density_of_states_mass_mₑ": 2.2, "effective_density_of_valence_states_at_300_K_per_cm3": 7.9e+19, "valence_top_at": "near k = (0.13, 0, 0)", "distance_to_the_next_valence_band_eV": 0.0}, "structure": {"cell": {"a": 8.396, "c": 11.459}, "sites": [["Cd", "2a", 0, 0, 0], ["Cd", "8h", 0.2337, 0.7337, 0.25], ["Ga", "4f", 0, 0.5, 0.008], ["Se", "8i", 0.2449, 0, 0.6004], ["Se", "8i", 0.2652, 0, 0.1229]], "relaxed_in": "r²SCAN+rVV10", "starting_structure": "a calculated one, made by putting other elements into a structure from the Materials Project or the Crystallography Open Database and relaxing it with the learned potential PET-OMat"}, "ground_state": {"method": "r²SCAN+rVV10", "program": "dft", "energy_above_hull_meV_per_atom": 25, "magnetic_order": "none"}, "notes_on_the_results": {"notes": ["The valence band comes within 0.02 eV of its top at Γ too."]}, "run_times": {"this_property": ["r²SCAN+rVV10 single point with band energies, 2 runs (15 atoms, 3×3×3 k-mesh): 6 s (bands at 1 k-point) and 11 s (bands at 18 k-points) on 4 vCPUs (AMD EPYC).", "r²SCAN+rVV10 single point with band energies, 5 runs (15 atoms, 3×3×3 k-mesh): from 46 s (bands at 171 k-points) to 2.1 min (bands at 320 k-points) on 16 vCPUs (Intel Xeon), summing to 6.5 min.", "BoltzTraP2, band interpolation and Boltzmann transport (15 atoms, 7 bands, 529 irreducible k-points): 9 s on 4 vCPUs (AMD EPYC).", "Together these used 1.8 vCPU-hours."]}}